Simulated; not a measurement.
{"formula": "K2NaFeF6", "space_group": "Fm-3m", "property": "effective masses", "method": {"name": "r²SCAN+U without spin–orbit coupling or phonons, as the bare bands' conductivity masses, averaged over each edge's carriers at 300 K", "program": "The DFT code and BoltzTraP2 26.3.1"}, "notes": ["The distance to the next band is the least at one k-point, among the states within 0.1 eV of the edge.", "The masses are averaged over magnetic domains.", "The moments are held in their order, which a real crystal may have lost at 300 K. Another order, even of nearly the same energy, can halve or double a heavy mass.", "Values are capped at 50 mₑ. A heavier mass is only rough, and the interpolation's noise can make it far too light.", "These masses can depend strongly on the U, and with the same U two codes differed by a quarter in one of our tests. Real carriers in such a crystal may hop as small polarons, which are left out.", "The remaining notes are on the crystal's structure and ground state.", "In our tests on five chlorides and bromides, the gap in r²SCAN with a U was up to 1.5 eV too narrow. We have tested no fluoride, whose gap may be several eV too narrow.", "r²SCAN+U can choose the wrong magnetic order, or give one to a crystal that really has none."], "caution": "Some of these results are doubtful; see the notes after them.", "values": {"electron_mass_mₑ": "over 50", "electron_density_of_states_mass_mₑ": 29, "effective_density_of_conduction_states_at_300_K_per_cm3": 3.8e+21, "distance_to_the_next_conduction_band_of_its_spin_eV": 0.0, "hole_mass_mₑ": 10, "hole_density_of_states_mass_mₑ": 11, "effective_density_of_valence_states_at_300_K_per_cm3": 8.8e+20, "distance_to_the_next_valence_band_of_its_spin_eV": 0.0}, "structure": {"cell": {"a": 8.293}, "sites": [["K", "8c", 0.25, 0.25, 0.25], ["Na", "4a", 0, 0, 0], ["Fe", "4b", 0.5, 0.5, 0.5], ["F", "24e", 0.2666, 0, 0]], "relaxed_in": "r²SCAN+U (U = 2.5 eV on Fe)", "starting_structure": "a calculated one from the Materials Project"}, "ground_state": {"method": "r²SCAN+U", "program": "dft", "energy_above_hull_meV_per_atom": 0, "magnetic_order": "antiferromagnetic"}, "notes_on_the_results": {"notes": ["Electrons: 79 mₑ in all directions. Their density-of-states mass, with all bands and valleys, is 28.6 mₑ. At the edge's own wavevector, the next band of its spin lies 0.05 eV higher. Among the states within 0.1 eV of the edge, that vertical distance falls to zero.", "The magnetic cell is twice as large as the crystal's primitive cell. That folds the bands, so the next band can be the same one, brought from another wavevector."], "on_the_method": {"known_error": "We have no test on magnets or on bands as narrow as its electrons' and holes', whose masses depend strongly on the functional and the U, and whose real carriers often hop as small polarons."}}, "run_times": {"this_property": ["r²SCAN+U single point with band energies, 5 runs (20 atoms, 216 k-points, spin-polarised): from 10 s (bands at 1 k-point) to 63 s (bands at 320 k-points) on 16 vCPUs (AMD EPYC), summing to 2.9 min.", "BoltzTraP2, band interpolation and Boltzmann transport (20 atoms, 10 bands, 166 irreducible k-points): 3 s on 4 vCPUs (Intel Xeon).", "Together these used 46 vCPU-minutes."]}}